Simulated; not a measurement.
{"formula": "Rb2Sr2(CO3)3", "space_group": "I2_13", "property": "Raman spectrum", "method": {"name": "harmonic modes at Γ, from force constants, Born charges and Raman tensors by perturbation theory in r²SCAN, with Placzek's formula for a powder's areas at 532 nm and 300 K, off resonance", "program": "The DFT code, with our own scripts for the modes, their symmetries and their areas", "known_error": "In our tests on 40 insulators, half of 110 measured Raman lines were met within 1.4%, and nine in ten within 7%; the line of largest area was the one that is measured strongest in 8 of 10 crystals (whose spectra we took from memory), and no efficiency was set against a measured one."}, "notes": ["Strongest means of largest area. Widths aren't calculated, and a narrow line may stand taller.", "Only a few kinds of bond are examined in naming a mode's motion, so it may also stretch others.", "Stability away from Γ wasn't calculated.", "The remaining notes are on the crystal's structure and ground state.", "The gap in r²SCAN is typically 20 to 30% too narrow, by our tests."], "structure": {"cell": {"a": 9.836}, "sites": [["Rb", "8a", 0.3106, 0.3106, 0.3106], ["Sr", "8a", 0.0404, 0.0404, 0.0404], ["C", "12b", 0.3413, 0, 0.25], ["O", "12b", 0.4732, 0, 0.25], ["O", "24c", 0.0193, 0.362, 0.2772]], "relaxed_in": "r²SCAN", "starting_structure": "a calculated one from the Materials Project"}, "values": {"lines_allowed_by_symmetry": 38, "strongest_line_cm-1": 1083, "strongest_line_percent_of_area": 25, "strongest_line_efficiency_1e-9_per_cm_per_sr": 31, "total_efficiency_1e-9_per_cm_per_sr": 120, "lines": [{"frequency_cm-1": 47, "symmetry": "T", "area_percent_of_strongest": null, "kinetic_energy_and_motion": "Rb 70%, O 26%"}, {"frequency_cm-1": 77, "symmetry": "T", "area_percent_of_strongest": 39, "kinetic_energy_and_motion": "Rb 53%, Sr 30%, O 16%"}, {"frequency_cm-1": 77, "symmetry": "A", "area_percent_of_strongest": 3, "kinetic_energy_and_motion": "Rb 79%, O 19%"}, {"frequency_cm-1": 81, "symmetry": "T", "area_percent_of_strongest": "<1", "kinetic_energy_and_motion": "Rb 44%, Sr 37%, O 17%"}, {"frequency_cm-1": 88, "symmetry": "E", "area_percent_of_strongest": "<1", "kinetic_energy_and_motion": "Rb 88%"}, {"frequency_cm-1": 93, "symmetry": "T", "area_percent_of_strongest": 4, "kinetic_energy_and_motion": "Rb 40%, Sr 33%, O 25%"}, {"frequency_cm-1": 99, "symmetry": "A", "area_percent_of_strongest": 1, "kinetic_energy_and_motion": "Sr 74%"}, {"frequency_cm-1": 111, "symmetry": "T", "area_percent_of_strongest": 27, "kinetic_energy_and_motion": "O 63%, Sr 15%, Rb 15%"}, {"frequency_cm-1": 122, "symmetry": "T", "area_percent_of_strongest": 16, "kinetic_energy_and_motion": "O 77%"}, {"frequency_cm-1": 139, "symmetry": "E", "area_percent_of_strongest": 26, "kinetic_energy_and_motion": "Sr 55%, O 34%"}, {"frequency_cm-1": 142, "symmetry": "T", "area_percent_of_strongest": 3, "kinetic_energy_and_motion": "O 69%; shifts CO₃ groups"}, {"frequency_cm-1": 142, "symmetry": "T", "area_percent_of_strongest": "<1", "kinetic_energy_and_motion": "O 52%, Sr 22%, Rb 22%"}, {"frequency_cm-1": 158, "symmetry": "T", "area_percent_of_strongest": 10, "kinetic_energy_and_motion": "O 86%; turns CO₃ groups"}, {"frequency_cm-1": 169, "symmetry": "A", "area_percent_of_strongest": "<1", "kinetic_energy_and_motion": "O 60%, Sr 23%"}, {"frequency_cm-1": 171, "symmetry": "T", "area_percent_of_strongest": 32, "kinetic_energy_and_motion": "O 59%, Sr 33%"}, {"frequency_cm-1": 176, "symmetry": "T", "area_percent_of_strongest": 19, "kinetic_energy_and_motion": "O 81%; turns CO₃ groups"}, {"frequency_cm-1": 176, "symmetry": "E", "area_percent_of_strongest": 23, "kinetic_energy_and_motion": "O 78%; shifts CO₃ groups"}, {"frequency_cm-1": 181, "symmetry": "T", "area_percent_of_strongest": 25, "kinetic_energy_and_motion": "O 79%; shifts CO₃ groups"}, {"frequency_cm-1": 206, "symmetry": "A", "area_percent_of_strongest": "<1", "kinetic_energy_and_motion": "O 84%; shifts CO₃ groups"}, {"frequency_cm-1": 207, "symmetry": "T", "area_percent_of_strongest": 5, "kinetic_energy_and_motion": "O 63%, Sr 23%; shifts CO₃ groups"}, {"frequency_cm-1": 218, "symmetry": "E", "area_percent_of_strongest": 6, "kinetic_energy_and_motion": "O 62%, Sr 32%"}, {"frequency_cm-1": 227, "symmetry": "T", "area_percent_of_strongest": 7, "kinetic_energy_and_motion": "O 83%; turns CO₃ groups"}, {"frequency_cm-1": 247, "symmetry": "T", "area_percent_of_strongest": 9, "kinetic_energy_and_motion": "O 80%; shifts CO₃ groups"}, {"frequency_cm-1": 700, "symmetry": "T", "area_percent_of_strongest": "<1", "kinetic_energy_and_motion": "O 93%; bends CO₃ groups"}, {"frequency_cm-1": 701, "symmetry": "E", "area_percent_of_strongest": 8, "kinetic_energy_and_motion": "O 93%; bends CO₃ groups"}, {"frequency_cm-1": 702, "symmetry": "A", "area_percent_of_strongest": "<1", "kinetic_energy_and_motion": "O 93%; bends CO₃ groups"}, {"frequency_cm-1": 703, "symmetry": "T", "area_percent_of_strongest": 2, "kinetic_energy_and_motion": "O 92%; bends CO₃ groups"}, {"frequency_cm-1": 707, "symmetry": "T", "area_percent_of_strongest": 5, "kinetic_energy_and_motion": "O 92%; bends CO₃ groups"}, {"frequency_cm-1": 873, "symmetry": "T", "area_percent_of_strongest": "<1", "kinetic_energy_and_motion": "C 81%, O 19%; bends CO₃ groups"}, {"frequency_cm-1": 875, "symmetry": "T", "area_percent_of_strongest": "<1", "kinetic_energy_and_motion": "C 81%, O 19%; bends CO₃ groups"}, {"frequency_cm-1": 1078, "symmetry": "T", "area_percent_of_strongest": "<1", "kinetic_energy_and_motion": "O 100%; stretches C–O symmetrically"}, {"frequency_cm-1": 1083, "symmetry": "A", "area_percent_of_strongest": 100, "kinetic_energy_and_motion": "O 100%; stretches C–O symmetrically"}, {"frequency_cm-1": 1083, "symmetry": "E", "area_percent_of_strongest": 9, "kinetic_energy_and_motion": "O 100%; stretches C–O symmetrically"}, {"frequency_cm-1": 1416, "symmetry": "T", "area_percent_of_strongest": "<1", "kinetic_energy_and_motion": "C 72%, O 28%; stretches C–O antisymmetrically"}, {"frequency_cm-1": 1420, "symmetry": "E", "area_percent_of_strongest": 1, "kinetic_energy_and_motion": "C 72%, O 28%; stretches C–O antisymmetrically"}, {"frequency_cm-1": 1447, "symmetry": "A", "area_percent_of_strongest": "<1", "kinetic_energy_and_motion": "C 71%, O 28%; stretches C–O antisymmetrically"}, {"frequency_cm-1": 1456, "symmetry": "T", "area_percent_of_strongest": "<1", "kinetic_energy_and_motion": "C 74%, O 26%; stretches C–O antisymmetrically"}, {"frequency_cm-1": 1503, "symmetry": "T", "area_percent_of_strongest": 8, "kinetic_energy_and_motion": "C 72%, O 28%; stretches C–O antisymmetrically"}], "optical_modes_by_where_symmetry_allows_them": {"Raman": "7A + 7E", "Raman and infrared": "24T"}, "mean_electronic_permittivity": 2.52}, "ground_state": {"method": "r²SCAN", "program": "dft", "energy_above_hull_meV_per_atom": 1, "magnetic_order": "none"}, "notes_on_the_results": {"notes": ["Its lines under 50 cm⁻¹ aren't counted among the strongest, in the shares or in the efficiencies. They lie close to the laser's own line, and their areas go nearly as the inverse square of an unsure frequency. As calculated, and in percent of the strongest line above 50 cm⁻¹, the area is 27 at 47 cm⁻¹.", "In the vibration at 1083 cm⁻¹, with the largest move of an atom taken as 0.1 Å, the first-order changes of length include +0.09 to +0.11 Å for C–O (1.28 to 1.30 Å long), −0.07 to +0.01 Å for Sr–O (2.58 to 2.89 Å long, and changing most at 2.59) and −0.07 to +0.01 Å for Rb–O (2.89 to 2.93 Å long, and changing most at 2.89).", "For the three strongest lines above 50 cm⁻¹, the sites with at least 15% of the kinetic energy are: O2 (65%) and O1 (35%) in the A line at 1083 cm⁻¹; Rb (53%) and Sr (30%) in the T line at 77 cm⁻¹; O2 (34%), Sr (33%) and O1 (24%) in the T line at 171 cm⁻¹. An element's sites are numbered in the structure's order.", "Polar modes are given at their transverse frequencies, with only the Raman area that is scattered within about 15 cm⁻¹ of those. Their longitudinal and oblique waves scatter at other frequencies, up to 1513 cm⁻¹, and are left out of the lines, the total and the shares."]}, "run_times": {"this_property": ["r²SCAN DFPT Γ-point phonons, permittivity and Born charges with their ground state (32 atoms, 3×3×3 k-mesh, further k-points of its own for the field's response): 82 s on 16 vCPUs (AMD EPYC).", "r²SCAN DFPT Raman tensors and χ⁽²⁾ with their ground state (32 atoms, 2×2×2 k-mesh, further k-points of its own for the field's response): 46 s on 16 vCPUs (AMD EPYC).", "Together these used 34 vCPU-minutes."]}}